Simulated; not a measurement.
{"formula": "PuS2Cl2", "space_group": "C2/m", "property": "orbital make-up of the electronic states", "method": {"name": "r²SCAN+rVV10, with Löwdin's projections of the states", "program": "our DFT code", "known_error": "In our tests on 61 crystals, our DFT code and VASP agreed within 0.05 eV on a centre and 1 point on a share nine times in ten, but another choice of orbitals often changes a share by 10 to 60% of itself, and typically moves a centre by 0.1 eV, or by 0.3 for an early metal's d and 0.7 for a metal's p."}, "notes": ["Our DFT code projects the states on free atoms' orbitals, made orthogonal by Löwdin's method, and our own script averages over energy, so counts and shares are approximate.", "A shell's centre is the mean energy of the middle 80% of its filled states, over all its element's atoms, and its marks are the means around their 10% and 90% points. Its count includes its share of the bonds, so a formally empty shell has one too.", "Energies are from the valence-band top, and states are counted down to −12 eV, or −17 for Pu 6d, S 3p and Cl 3p. A shell may have gaps between its marks, so its centre is a mean and needn't be a level. Weight in a distant band can pull a mark far out, and the centre too.", "In reality the 5f states of Pu are much changed by spin–orbit coupling and by correlation, which are left out, so their figures are only a rough guide.", "The shares of the highest filled and the lowest empty state are means over any states that are degenerate with them. Those within 0.3 eV can differ, since a flatter band nearby can outweigh that state.", "The rest of the states lies in shells that aren't named, such as most elements' outer s, or in no orbital, as between the atoms. Most metals' empty p shells aren't projected on, so their neighbours' counts and shares take in part of that weight.", "The d shell of Pu is wide enough to take in part of the neighbours' states, so its weight in the filled states can be too high.", "The remaining notes are on the crystal's structure and ground state.", "A partly filled 5f shell has several states in r²SCAN, and a calculation can end in one that is up to 0.1 eV per atom above the lowest, with another gap and another ranking of the magnetic orders.", "r²SCAN puts the filled 5f levels of plutonium too high and the empty ones too low, so the real gap may be much wider than r²SCAN's, as it was by 1.5 to 2 eV in our tests of three dioxides.", "r²SCAN+rVV10 can choose the wrong magnetic order, or give one to a crystal that really has none."], "caution": "The crystal's structure or ground state is in some doubt; see the notes after the results.", "values": {"filled_shells": {"Pu 6d": {"electrons_per_atom": 2.2, "centre_eV": null, "lower_mark_eV": null, "upper_mark_eV": -1.2}, "Pu 5f": {"electrons_per_atom": 5.1, "centre_eV": -1.3, "lower_mark_eV": -2.9, "upper_mark_eV": -0.5}, "S 3p": {"electrons_per_atom": 4.1, "centre_eV": -2.76, "lower_mark_eV": -5.6, "upper_mark_eV": -0.4}, "Cl 3p": {"electrons_per_atom": 5.3, "centre_eV": -3.0, "lower_mark_eV": -4.2, "upper_mark_eV": -1.9}}, "shares_within_0.3_eV_of_the_valence_band_top_percent": {"S 3p": 61, "Pu 5f": 32, "Pu 6d": 3, "Cl 3p": 2, "the rest": 2}, "shares_within_0.3_eV_of_the_conduction_band_bottom_percent": {"Pu 5f": 89, "S 3p": 5, "Cl 3p": 4, "Pu 6d": 1, "the rest": 1}, "shares_of_the_highest_filled_state_percent": {"S 3p": 61, "Pu 5f": 31, "Pu 6d": 3, "Cl 3p": 3, "the rest": 2}, "shares_of_the_lowest_empty_state_percent": {"Pu 5f": 96, "Cl 3p": 2, "S 3p": 1, "the rest": 1}}, "structure": {"cell": {"a": 6.846, "b": 12.557, "c": 6.69, "beta": 113.5}, "sites": [["Pu", "4g", 0, 0.1505, 0], ["S", "4i", 0.13, 0, 0.3277], ["S", "4i", 0.3233, 0, 0.1619], ["Cl", "8j", 0.2718, 0.3011, 0.2453]], "relaxed_in": "r²SCAN+rVV10", "starting_structure": "a calculated one from the Alexandria database"}, "ground_state": {"method": "r²SCAN+rVV10", "program": "our DFT code", "energy_above_hull_meV_per_atom": 51, "magnetic_order": "antiferromagnetic", "kind_of_order_is_decided_in_this_method": false}, "notes_on_the_results": {"notes": ["Part of Pu 6d lies far down, among the s bands, which pull its lower mark down to −15.1 eV, and can pull its centre too, which comes out at −5.66 eV, so neither is given as a value.", "The remaining notes are on the crystal's structure and ground state.", "The ground state's moments on plutonium are the spins alone, without the orbital moments that spin–orbit coupling brings. The real moments on plutonium, and their order, may be quite different, or they may vanish.", "The magnetic order is undecided, since the lowest states are too close to rank with confidence.", "The gap depends on the order: in r²SCAN+rVV10 and on the same k-points, another state, with a net moment of 4.0 μB per formula unit, has a gap that is 0.10 eV narrower."]}, "run_times": {"this_property": ["Our DFT code, r²SCAN+rVV10 single point with density of states (20 atoms, 75 k-points, 360-point k-mesh for the density of states, spin-polarised): 5.6 min on 16 vCPUs (AMD EPYC)."]}}